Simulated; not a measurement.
{"material": "amorphous Sn₅₂Si₂₁W₂₀Ga₇ oxide", "family": "amorphous oxide semiconductors", "design": {"base": "Sn", "second": "W", "second_percent": 20, "third": "Si", "third_percent": 21, "fourth": "Ga", "fourth_percent": 7}, "nominal_atomic_percent": {"Ga": 2.21, "O": 68.4, "Si": 6.64, "Sn": 16.43, "W": 6.32}, "method": "One cell of this glass, which learned potentials quenched from the melt and DFT then relaxed. One cell's values scatter about the glass's. Springs kept the hot anions from pairing. So fast a quench leaves more disorder than a real glass has, and the composition may really crystallise or unmix. VASP then calculated the cells in r²SCAN+rVV10 at one k-point, without spin. A cell counts as relaxed if no force is over 0.15 eV/Å. A learned potential proposes how the ions follow a strain or a field, and directions in which it slides are pinned. That can leave one cell's modulus a fifth too high. The moduli are Voigt's averages, an upper bound. Neighbours are counted within 1.32 times the cation's usual distance to its three nearest anions, and their means are over the cations. The mean bond length averages each kind of bond's median. The formation energy is from the elements' crystals and molecules, whose runs had their own cutoff and k-meshes, with no correction. The electrons' responses are plain r²SCAN's. The spectrum is of independent electrons on a finer mesh, with the empty bands raised by HSE06's shift. Tauc's line is fitted where α is 30,000 to 200,000 per cm, and no gap is given where it ends well below the cells' lowest transitions. The index is at 633 nm, from ε∞ in a finite field, with that spectrum's dispersion.", "check_against_measurements": {"summary": "Against measurements on dense films and bulk glasses of oxides and oxynitrides, this method's mean error, and its root-mean-square error in a change, were: density 1% low and 5% (45 cases); Young's modulus 18% low and 21% (29 cases); index 1% high and 3% (34 cases); dielectric constant κ 3% low and 37% (76 cases); Tauc gap 13% low and 23% (31 cases, and 1 with no value). Over amorphous materials of all sorts, they were 1% high and 2% for 50 bond lengths, and 1% high and 13% for 53 coordination numbers. No formation energy or thermal conductivity was compared.", "properties": {"density": {"bar": "met", "least_change_taken_as_resolved": "12%"}, "Young's modulus": {"bar": "missed, with an error in a change of 21% (23% among films), against a bar of 11% and 64% for predicting no change", "least_change_taken_as_resolved": "26%"}, "refractive index": {"bar": "missed, with an error in a change of 4.1% among films, against a bar of 3.5% and 19% for predicting no change", "least_change_taken_as_resolved": "7%"}, "dielectric constant κ": {"bar": "missed, with an error in a change of 37% (45% among films), against a bar of 15% and 90% for predicting no change", "least_change_taken_as_resolved": "57%"}, "mean bond length": {"bar": "missed, with an error in a change of 2.7% among films, against a bar of 2% and 22% for predicting no change", "least_change_taken_as_resolved": "4%"}, "mean coordination number": {"bar": "missed, with an error in a change of 13% (15% among films), against a bar of 10% and 69% for predicting no change", "least_change_taken_as_resolved": "17%"}}}, "atoms_in_the_cell": {"Ga": 2, "O": 70, "Si": 6, "Sn": 17, "W": 7}, "density_g_per_cm3": 5.673, "youngs_modulus_gpa": 86.989, "mean_coordination": 5.156, "mean_bond_length_angstrom": 1.933, "formation_energy_ev_per_atom": -2.065, "static_dielectric_constant": 10.777, "refractive_index": 1.919, "tauc_gap_ev": 3.686, "bulk_modulus_gpa": 58.205, "shear_modulus_gpa": 34.77, "electronic_dielectric_constant": 3.537, "hse06_gap_between_levels_at_gamma_ev": 3.247, "failures": [], "structure_from_the_learned_potential": {"cubic_cell_side_angstrom": 11.228, "positions_angstrom": {"Ga": [[10.35, 7.756, 2.937], [0.701, 1.942, 6.192]], "O": [[5.511, 9.399, 8.596], [10.614, 0.59, 10.273], [5.462, 6.679, 9.321], [5.24, 3.999, 9.431], [3.238, 5.243, 8.232], [10.293, 6.564, 4.277], [0.156, 3.385, 9.859], [4.051, 0.515, 0.392], [5.999, 10.949, 1.954], [8.829, 5.496, 6.154], [5.028, 1.07, 9.043], [6.726, 4.958, 7.501], [10.573, 6.326, 10.857], [4.036, 9.355, 1.717], [10.382, 1.701, 7.189], [0.538, 2.375, 1.383], [3.516, 6.293, 3.314], [8.023, 6.902, 10.594], [8.937, 10.378, 6.693], [2.15, 9.374, 6.889], [1.603, 0.513, 8.484], [10.115, 4.727, 1.473], [8.176, 1.306, 8.493], [2.179, 0.869, 5.874], [0.322, 8.964, 10.962], [1.856, 9.81, 2.821], [2.725, 1.109, 2.704], [9.052, 3.962, 8.364], [7.824, 2.514, 2.252], [4.635, 2.054, 6.366], [6.362, 8.363, 2.643], [6.056, 1.626, 4.201], [4.592, 5.754, 1.008], [0.279, 2.77, 4.635], [11.105, 0.475, 2.802], [8.697, 11.211, 1.514], [6.813, 10.199, 4.434], [4.215, 3.124, 1.147], [4.652, 5.113, 6.037], [5.432, 8.084, 5.118], [8.031, 9.876, 9.255], [1.82, 3.022, 7.285], [5.545, 4.483, 3.298], [3.989, 7.496, 7.263], [7.837, 3.047, 6.089], [7.936, 7.672, 4.756], [2.597, 7.535, 0.504], [3.054, 2.528, 9.577], [6.737, 0.336, 6.7], [2.383, 8.079, 4.645], [4.192, 10.793, 7.116], [8.861, 7.118, 1.902], [7.967, 7.738, 8.051], [6.11, 9.012, 0.078], [1.771, 5.205, 10.674], [9.012, 0.598, 4.421], [0.106, 10.624, 5.156], [0.583, 7.301, 1.955], [3.317, 3.455, 3.924], [1.417, 7.283, 9.152], [1.538, 11.064, 0.455], [7.684, 4.585, 0.588], [10.783, 9.439, 8.584], [9.794, 9.406, 3.381], [9.939, 7.874, 6.475], [2.838, 9.469, 9.485], [6.656, 2.183, 11.075], [9.215, 2.511, 11.213], [1.997, 4.385, 2.06], [3.907, 10.482, 4.354]], "Si": [[7.775, 2.941, 0.713], [9.2, 6.854, 5.389], [5.727, 9.411, 1.565], [6.682, 8.565, 4.231], [8.183, 4.326, 7.057], [10.318, 10.82, 3.907]], "Sn": [[6.804, 8.195, 9.671], [6.626, 11.209, 8.666], [2.046, 10.191, 4.985], [0.881, 10.498, 9.756], [7.442, 0.653, 2.921], [3.925, 6.87, 5.252], [4.744, 2.251, 10.658], [0.523, 4.179, 0.587], [9.803, 2.269, 9.192], [2.424, 7.86, 2.545], [3.204, 1.403, 7.7], [5.293, 0.143, 5.358], [10.312, 0.958, 1.03], [5.049, 3.358, 4.913], [8.568, 1.199, 6.383], [1.567, 2.694, 3.211], [1.875, 4.038, 9.004]], "W": [[1.032, 7.297, 10.824], [5.075, 5.303, 8.279], [2.928, 10.99, 1.563], [3.608, 9.178, 7.913], [9.276, 9.023, 7.745], [4.067, 4.629, 2.177], [8.959, 5.968, 0.588]]}}, "structure_relaxed_by_dft": {"cubic_cell_side_angstrom": 11.148, "positions_angstrom": {"Ga": [[10.282, 7.696, 2.867], [0.66, 1.884, 6.125]], "O": [[5.454, 9.325, 8.537], [10.528, 0.596, 10.194], [5.327, 6.653, 9.367], [5.133, 3.958, 9.282], [3.124, 5.227, 8.132], [10.244, 6.466, 4.186], [0.118, 3.394, 9.798], [4.035, 0.518, 0.396], [5.927, 10.853, 1.942], [8.809, 5.408, 6.091], [4.95, 1.041, 8.983], [6.676, 5.123, 7.503], [10.521, 6.287, 10.739], [3.992, 9.259, 1.688], [10.232, 1.76, 7.101], [0.566, 2.394, 1.42], [3.582, 6.275, 3.277], [7.994, 6.791, 10.404], [8.913, 10.347, 6.642], [2.127, 9.223, 6.846], [1.518, 0.496, 8.35], [10.051, 4.723, 1.468], [8.071, 1.319, 8.449], [2.17, 0.849, 5.777], [0.359, 8.898, 10.929], [1.81, 9.725, 2.794], [2.719, 1.125, 2.727], [8.911, 3.941, 8.338], [7.738, 2.481, 2.255], [4.594, 2.001, 6.312], [6.302, 8.256, 2.613], [6.042, 1.571, 4.183], [4.73, 5.725, 1.006], [0.287, 2.788, 4.582], [11.022, 0.455, 2.804], [8.646, 11.126, 1.463], [6.791, 10.102, 4.392], [4.202, 3.109, 1.159], [4.647, 5.072, 6.024], [5.386, 8.039, 5.1], [7.986, 9.784, 9.198], [1.79, 2.977, 7.204], [5.639, 4.457, 3.295], [4.026, 7.38, 7.246], [7.544, 3.081, 6.104], [7.88, 7.557, 4.705], [2.644, 7.445, 0.482], [2.962, 2.482, 9.541], [6.657, 0.264, 6.68], [2.338, 7.98, 4.611], [4.116, 10.67, 7.048], [8.763, 7.125, 1.833], [7.847, 7.711, 7.885], [6.097, 8.95, 0.057], [1.796, 5.172, 10.591], [8.931, 0.627, 4.399], [0.081, 10.558, 5.172], [0.613, 7.197, 1.906], [3.414, 3.472, 3.938], [1.491, 7.277, 9.05], [1.509, 11.048, 0.478], [7.604, 4.563, 0.62], [10.694, 9.323, 8.557], [9.696, 9.323, 3.398], [9.91, 7.794, 6.39], [2.833, 9.484, 9.472], [6.602, 2.169, 10.965], [9.152, 2.506, 0.009], [2.049, 4.426, 2.07], [3.868, 10.37, 4.269]], "Si": [[7.705, 2.919, 0.718], [9.166, 6.763, 5.314], [5.677, 9.312, 1.541], [6.645, 8.472, 4.193], [8.05, 4.362, 7.047], [10.223, 10.745, 3.915]], "Sn": [[6.753, 8.103, 9.572], [6.572, 11.124, 8.664], [2.012, 10.089, 4.95], [0.869, 10.43, 9.7], [7.392, 0.61, 2.888], [3.892, 6.808, 5.237], [4.684, 2.261, 10.568], [0.56, 4.183, 0.616], [9.706, 2.26, 9.136], [2.442, 7.8, 2.502], [3.163, 1.375, 7.637], [5.235, 0.093, 5.314], [10.277, 0.966, 1.037], [5.173, 3.326, 4.933], [8.414, 1.229, 6.336], [1.651, 2.76, 3.234], [1.82, 3.99, 8.914]], "W": [[1.073, 7.233, 10.721], [4.964, 5.346, 8.207], [2.915, 10.931, 1.582], [3.573, 9.078, 7.899], [9.216, 8.946, 7.644], [4.153, 4.631, 2.186], [8.894, 5.927, 0.557]]}}, "run_times": ["melt and quench on the learned potential PET-MAD-S 1.6 (with VASP's single points, to correct its pressure), 6 runs (98 to 102 atoms): 1,973 to 8,838 s each on 16 vCPUs (AMD EPYC, Intel Xeon).", "r²SCAN+rVV10 relaxation in VASP, 6 runs (98 to 102 atoms): 1,362 to 4,791 s each on 16 vCPUs (AMD EPYC, Intel Xeon).", "r²SCAN response to a field in VASP, 4 runs (98 to 102 atoms): 1,587 to 4,410 s each on 16 vCPUs (AMD EPYC, Intel Xeon).", "r²SCAN+rVV10 force constants in VASP, 4 runs (98 to 102 atoms): 1,592 to 1,867 s each on 16 vCPUs (AMD EPYC).", "r²SCAN+rVV10 elastic constants in VASP, 6 runs (98 to 102 atoms): 2,028 to 4,379 s each on 16 vCPUs (AMD EPYC).", "HSE06 levels in VASP, 4 runs (98 to 102 atoms): 315 to 416 s each on 16 vCPUs (AMD EPYC).", "r²SCAN optical spectrum in VASP, 4 runs (98 to 102 atoms): 1,389 to 1,750 s each on 16 vCPUs (AMD EPYC, Intel Xeon)."]}